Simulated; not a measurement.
{"formula": "ZrMo2", "space_group": "Fd-3m", "property": "vacancy", "of": {"defect": "Mo vacancy", "charge": 0}, "method": {"name": "r²SCAN supercell, relaxed in a fixed cell", "program": "dft", "known_error": "In 25 pure metals the vacancy's energy was 0.3 eV from the measured one on average and up to 1.1 eV off; no alloy or metallic compound was checked, and of magnetic compounds only two oxides, whose O vacancies were 0.3 and 0.9 eV too high."}, "notes": ["It is in a supercell of 48 atoms that repeats every 10.7 Å.", "In the compound the chemical potential of Mo is at most its element's, and wherever it is lower, the vacancy costs less by as much."], "caution": "The crystal's structure or ground state is in some doubt; see the notes after the results.", "values": {"formation_energy_with_its_atom_put_in_its_element_eV": 3.53, "the_same_with_no_atom_moved_eV": 3.85, "element_as": "bcc Mo (space group Im-3m)", "change_of_net_moment_muB": 0.0}, "structure": {"origin_choice": 2, "cell": {"a": 7.597}, "sites": [["Zr", "8a", 0.125, 0.125, 0.125], ["Mo", "16d", 0.5, 0.5, 0.5]], "relaxed_in": "r²SCAN", "starting_structure": "a measured one from the Crystallography Open Database"}, "ground_state": {"method": "r²SCAN", "program": "dft", "energy_above_hull_meV_per_atom": 0, "magnetic_order": "none"}, "notes_on_the_results": {"notes": ["Relaxing moves the nearest atoms: 6 Mo by 0.09 Å inwards; 6 Zr by 0.04 Å outwards.", "A learned potential (PET-OMat) gave DFT its first guess, and found no other low minimum by pushing the atoms around this vacancy.", "The remaining notes are on the crystal's structure and ground state.", "Learned potentials relaxed some other structures of this formula and put them higher, and DFT didn't calculate them, so one may still be lower."]}, "run_times": {"this_property": ["The learned potential PET-OMat, relaxations of a supercell with a vacancy (47 atoms, 1 defect position): 19 s on 16 vCPUs (Intel Xeon).", "r²SCAN relaxation in a fixed cell, 2 runs (16 k-points): 13 s (48 atoms, 3 steps) and 23 s (47 atoms, 4 steps) on 16 vCPUs (AMD EPYC).", "r²SCAN single point, 3 runs (47 atoms): from 23 s (16 k-points, spin-polarised) to 68 s (6×6×6 k-mesh) on 16 vCPUs (AMD EPYC), summing to 2.0 min.", "r²SCAN single point, 3 runs: from 5 s (6 atoms, 128 k-points) to 24 s (47 atoms, 16 k-points) on 4 vCPUs (AMD EPYC), summing to 40 s.", "Together these used 49 vCPU-minutes.", "Its runs, timed or not, include those on the perfect crystal, but not any shared ones behind its element's energy."]}}